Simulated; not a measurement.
{"formula": "TiAgAuZn", "space_group": "F-43m", "property": "orbital make-up of the electronic states", "method": {"name": "r²SCAN, with Löwdin's projections of the states", "program": "our DFT code", "known_error": "In our tests on 61 crystals, our DFT code and VASP agreed within 0.05 eV on a centre and 1 point on a share nine times in ten, but another choice of orbitals often changes a share by 10 to 60% of itself, and typically moves a centre by 0.1 eV, or by 0.3 for an early metal's d and 0.7 for a metal's p."}, "notes": ["Our DFT code projects the states on free atoms' orbitals, made orthogonal by Löwdin's method, and our own script averages over energy, so counts and shares are approximate.", "A shell's centre is the mean energy of the middle 80% of its filled states, over all its element's atoms, and its marks are the means around their 10% and 90% points. Its count includes its share of the bonds, so a formally empty shell has one too.", "In our tests against measurement (in arXiv:1505.05245 and arXiv:2007.11150), r²SCAN put the d states of Zn and Cd 1.6 to 3.2 eV too high.", "Energies are from the Fermi level, and states are counted down to −12 eV, or −17 for Ti 3d and Zn 3d. A shell may have gaps between its marks, so its centre is a mean and needn't be a level. Weight in a distant band can pull a mark far out, and the centre too.", "Densities of states are of both spins, and are converged to about 5%, except beside narrow peaks and in dips. Those at the Fermi level are averaged over about 0.1 eV, so beside a steep edge they take in its tail.", "The rest of the states lies in shells that aren't named, such as most elements' outer s, or in no orbital, as between the atoms. Most metals' empty p shells aren't projected on, so their neighbours' counts and shares take in part of that weight.", "These states are calculated without spin–orbit coupling, which would split Au 5d."], "values": {"filled_shells": {"Ti 3d": {"electrons_per_atom": 3.1, "centre_eV": -1.8, "lower_mark_eV": -5.9, "upper_mark_eV": -0.2}, "Ag 4d": {"electrons_per_atom": 9.8, "centre_eV": -5.4, "lower_mark_eV": -6.7, "upper_mark_eV": -4.2}, "Au 5d": {"electrons_per_atom": 9.6, "centre_eV": -5.26, "lower_mark_eV": -6.7, "upper_mark_eV": -4.1}, "Zn 3d": {"electrons_per_atom": 10.0, "centre_eV": -7.54, "lower_mark_eV": -7.7, "upper_mark_eV": -6.5}}, "states_at_the_fermi_level_per_eV_per_atom": 0.46, "mean_states_per_eV_per_atom_in_ranges_from_the_fermi_level": {"−1.5 to 0 eV": 0.55, "−0.3 to 0 eV": 0.65, "0 to 0.3 eV": 0.34, "0 to 1.5 eV": 0.92}, "shares_at_the_fermi_level_percent": {"Ti 3d": 71, "Au 5d": 5, "Ag 4d": 4, "the rest": 20}, "states_at_the_fermi_level_per_eV_per_atom_of_its_element": {"Ti 3d": 1.31, "Ag 4d": 0.076, "Au 5d": 0.083, "Zn 3d": 0.006}}, "structure": {"cell": {"a": 6.359}, "sites": [["Ti", "4a", 0, 0, 0], ["Ag", "4c", 0.25, 0.25, 0.25], ["Au", "4d", 0.75, 0.75, 0.75], ["Zn", "4b", 0.5, 0.5, 0.5]], "relaxed_in": "r²SCAN", "starting_structure": "a calculated one from the Alexandria database"}, "ground_state": {"method": "r²SCAN", "program": "our DFT code", "energy_above_hull_meV_per_atom": 88, "magnetic_order": "none"}, "notes_on_the_results": {"notes": ["Within 1.5 eV of the Fermi level the density of states, per eV and atom and averaged over about 0.1 eV, is highest (2.34) at +1.00 eV. It stays above half of that from +0.83 to +1.28 eV. Within 1.5 eV of the Fermi level it is lowest (0.28) at +0.30 eV."]}, "run_times": {"this_property": ["Our DFT code, r²SCAN single point with density of states (4 atoms, 10×10×10 k-mesh, 18×18×18 k-mesh for the density of states): 27 s on 4 vCPUs (Intel Xeon)."]}}